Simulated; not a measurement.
{"formula": "Sr(N3)2", "space_group": "Fddd", "property": "lattice thermal conductivity", "of": {"temperature_K": 600}, "method": {"name": "the phonons' Boltzmann equation with three-phonon, four-phonon and isotope scattering, and wave-like tunnelling between branches, on forces from r²SCAN", "program": "The DFT code, phono3py 4.13 and FourPhonon 1.3, with our own scripts for the force constants", "known_error": "In our tests near 300 K, some in PBEsol, crystals that were too anharmonic for this method or had imaginary modes came out at 0.3 to 4 times the measured value."}, "notes": ["An element's sites are numbered in the order in which the structure lists them.", "Wavevectors q are in the reciprocal axes of the conventional cell.", "The remaining notes are on the crystal's structure and ground state.", "r²SCAN makes azides too stable beside N₂. So an azide can seem stable though the real one would release energy by giving off N₂.", "The gap in r²SCAN is typically 20 to 30% too narrow, by our tests."], "caution": "Some of these results are doubtful; see the notes after them.", "structure": {"origin_choice": 2, "cell": {"a": 6.108, "b": 11.575, "c": 11.811}, "sites": [["Sr", "8a", 0.125, 0.125, 0.125], ["N", "16g", 0.125, 0.125, 0.5002], ["N", "32h", 0.0201, 0.3089, 0.9985]], "relaxed_in": "r²SCAN", "starting_structure": "a measured one from the Crystallography Open Database"}, "values": {"conductivity_W_per_m_K": null}, "ground_state": {"method": "r²SCAN", "program": "dft", "energy_above_hull_meV_per_atom": 60, "magnetic_order": "none"}, "notes_on_the_results": {"notes": ["The conductivity isn't settled, since the calculation gives its phonons a mean width of 25.7% of their frequencies, counting none as over 100%, which is too wide for the method, whose limit is 8%. That width may be the method's error, since the crystal has stiff bonds, with phonons up to 2239 cm⁻¹, and where such bonds swing, as in a molecular ion, this method can overstate four-phonon scattering. Without four-phonon scattering, whose calculated rates are unsure once they are so high, the mean width would be 3.9%. The fitted force constants give no imaginary phonon.", "The solution itself came to 1.06 W/(m K), as a mean over directions. That and the figures below may be far off, and count as no values. In our tests, crystals that were too anharmonic mostly came out at 0.4 to 0.9 times their measured conductivities, but CuI at 4 times. The force constants were fitted to the forces in 100 randomly displaced supercells, with Born charges found by perturbation theory with r²SCAN.", "By direction, the solution came to 1.33 W/(m K) along a, 1.26 along b and 0.59 along c.", "The heat capacity is 2.28 MJ/(m³ K). In displacements as large as classical thermal motion's, the cubic forces are 25% of the harmonic ones. The strongest bonds set that figure, which says little of a loosely held atom. Over all the modes, most of which carry little heat, the phonons' widths are on average 25.7% of their frequencies, and would be 3.9% without four-phonon scattering. Four-phonon collisions make 59% of the scattering of those that carry the heat.", "Half of the heat is carried by phonons below 45 cm⁻¹, and nine tenths below 134, in a spectrum that reaches 2239 and whose widest gap runs from 664 to 1401. Half is carried by free paths of over 4.0 nm, in modes that hold 0.58% of the heat capacity. Half is carried by phonons that are faster than 2.4 km/s, and half by those that live longer than 1.5 ps. These medians follow whichever modes still carry the heat, so more scattering can raise them. Those figures are of the mean over directions. In the worst one, half of the heat is carried by modes that hold 0.19% of the heat capacity, and the carriers' velocities have a median component that way of 2.0 km/s, and their lifetimes a median of 3.0 ps. In the best, those are 0.50%, 2.1 km/s and 0.79 ps.", "By frequency, in steps of 20 cm⁻¹ from zero, the shares of the heat are 11, 35, 18, 10, 7, 6, 5, 3 and 2%, with 3% above 180. By branch, counted from the lowest at each wavevector, the first 6 carry 22, 30, 22, 4, 3 and 4%, and the other 36 together 15%.", "These are the 8 modes with the largest shares of the heat on this mesh of 700 wavevectors, each with its number of equivalent wavevectors, its frequency, speed and lifetime, and their joint share: branch 3 at q = (0, 1/5, 0), ×2, 31 cm⁻¹, 5.3 km/s, 7.0 ps, 4.5%; branch 3 at q = (0, 0, 1/5), ×2, 23 cm⁻¹, 4.0 km/s, 12 ps, 4.4%; branch 3 at q = (0, 1/5, 1/5), ×4, 39 cm⁻¹, 4.9 km/s, 3.3 ps, 3.1%; branch 2 at q = (0, 1/5, 0), ×2, 19 cm⁻¹, 3.2 km/s, 12 ps, 3.0%; branch 2 at q = (0, 1/5, 1/5), ×4, 23 cm⁻¹, 2.9 km/s, 8.2 ps, 2.8%; branch 2 at q = (1/7, 0, 0), ×2, 26 cm⁻¹, 3.2 km/s, 7.6 ps, 2.6%; branch 2 at q = (1/7, 0, 1/5), ×4, 29 cm⁻¹, 3.0 km/s, 5.0 ps, 2.3%; branch 1 at q = (0, 0, 1/5), ×2, 13 cm⁻¹, 2.2 km/s, 21 ps, 2.2%. The modes nearest Γ also stand for the longer waves that the mesh misses, so their shares, and those of the lowest frequencies, depend on the mesh. The four-phonon rates are sampled at random, so the lifetime and share of a mode that is scattered mostly that way can be far off.", "It would be 111% higher without four-phonon scattering, the same with one isotope of each element, and 1% higher by relaxation times. Tunnelling between modes gives 63% of it, or 0.67 W/(m K), which is left out of the shares of the heat above. Our own correction for the longest sound waves, which phono3py's mesh samples poorly, gives 5% of the conductivity. In grains of 100 nm, whose walls scatter every phonon, it is 1.02 W/(m K), or 96% as much. Of the heat in those grains, tunnelling aside, half is carried below 49 cm⁻¹ and nine tenths below 137, and the lowest three branches carry 71%. With the bulk crystal's tunnelling, the conductivity within such a grain is 1.31 W/(m K) along a, 1.21 along b and 0.53 along c. Tunnelling isn't calculated again for the mean values without four-phonon scattering, with one isotope of each element and in grains, but is held at 0.67 W/(m K).", "By the fitted force constants, the lowest optical mode at Γ is 62 cm⁻¹, with 99% of its kinetic energy on N (78% on N2 and 21% on N1); and the lowest mode of the waves that double the cell, at the zone-boundary point q = (0, 0, 1), is 60 cm⁻¹, moving the atoms mostly along b, with 59% of its kinetic energy on N (41% on N2 and 18% on N1) and 41% on Sr.", "At 600 K its phonons are strongly damped. Heat then also shifts their frequencies, which is left out, and can change the value by a third or more. The widths and the four-phonon share may be too high, and the conductivity too low, since the crystal has stiff bonds, with phonons up to 2239 cm⁻¹, and where such bonds swing, as in a molecular ion, this method can overstate four-phonon scattering.", "A separate calculation of its harmonic spectrum, by frozen waves, found no imaginary mode at its own wavevectors."]}, "run_times": {"this_property": ["Drawing of randomly displaced supercells: 2 s on 4 vCPUs (Intel Xeon).", "r²SCAN single point, 44 runs: from 12 s (42 atoms, 4 k-points) to 19 s (56 atoms, 4 k-points) on 4 vCPUs (AMD EPYC), summing to 12 min.", "r²SCAN single point, 60 runs: from 6 s (70 atoms, 4 k-points) to 18 s (70 atoms, 12 k-points) on 16 vCPUs (AMD EPYC), summing to 9.2 min.", "r²SCAN DFPT permittivity and Born charges with their ground state (14 atoms, 45 k-points, further k-points of its own for the field's response): 8 s on 16 vCPUs (AMD EPYC).", "phono3py and FourPhonon, phonon Boltzmann transport with three-phonon scattering and randomly sampled four-phonon processes, after a fit of force constants to given forces (14 atoms, 700 three-phonon q-points): 4.6 min on 16 vCPUs (Intel Xeon).", "Together these used 4.5 vCPU-hours."]}}